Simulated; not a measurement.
{"formula": "Ca2Ag4InSn3", "space_group": "P-4m2", "property": "Mössbauer parameters", "of": {"nucleus": "119Sn"}, "method": {"name": "r²SCAN", "program": "dft", "known_error": "In our tests its isomer shifts missed 27 measured ones by 0.12 mm/s on average, and its splittings were typically a quarter off, and too large for tin(II)."}, "notes": ["The parameters are for atoms at rest. Velocities are for the γ ray of 23.87 keV. The splitting has the sign of eQVzz, for the excited level's tabulated quadrupole moment Q of −132 mb (Stone, IAEA, INDC(NDS)-0833, 2021). A site's number counts its element's sites in the structure's order.", "The isomer shift is against CaSnO₃ or SnO₂, from the density at the nucleus by a straight line that is fitted to the measured shifts of 27 sites. How well it ranks similar crystals hasn't been tested.", "Spin–orbit coupling is left out, which can move the gradients at and beside In and Sn. In our tests it moved some heavy elements' by next to nothing, and Bi's in Bi₂Se₃ by over half.", "The remaining notes are on the crystal's structure and ground state.", "r²SCAN puts grey tin, the reference for Sn, about 0.1 eV per atom too far below white tin, the metal (against the real difference in Mehl et al., arXiv:2010.07168). So a metal's formation energy can be about 0.1 eV too high for each Sn atom, as our fit to measured intermetallics also finds, with a wide scatter. That changes its energy above the hull only where elemental Sn is a competing phase."], "structure": {"cell": {"a": 4.441, "c": 12.216}, "sites": [["Ca", "2g", 0, 0.5, 0.2404], ["Ag", "1a", 0, 0, 0], ["Ag", "1b", 0.5, 0.5, 0], ["Ag", "2g", 0, 0.5, 0.6443], ["In", "1c", 0.5, 0.5, 0.5], ["Sn", "1d", 0, 0, 0.5], ["Sn", "2g", 0, 0.5, 0.8628]], "relaxed_in": "r²SCAN", "starting_structure": "a calculated one from the Alexandria database"}, "values": {"sites": {"Sn1": {"isomer_shift_mm_per_s": 2.07, "quadrupole_splitting_mm_per_s": 0.63, "Vzz_1e21_V_per_m2": -7.57, "asymmetry": 0, "Vzz_axis": "along c"}, "Sn2": {"isomer_shift_mm_per_s": 1.87, "quadrupole_splitting_mm_per_s": 0.24, "Vzz_1e21_V_per_m2": -2.88, "asymmetry": 0.33, "Vzz_axis": "along c (towards a neighbouring Ag)"}}, "mean_isomer_shift_mm_per_s": 1.93}, "ground_state": {"method": "r²SCAN", "program": "dft", "energy_above_hull_meV_per_atom": 56, "magnetic_order": "none"}, "notes_on_the_results": {"notes": ["By Löwdin's projections, Sn1's valence shell holds 1.46 s and 2.99 p electrons, of which the p orbital along the axis of Vzz holds 1.16 electrons, and the two across it 0.91 each on average; Sn2's valence shell holds 1.53 s and 3.39 p electrons, of which the p orbital along the axis of Vzz holds 1.14 electrons, and the two across it 1.13 each on average. These counts move charge from anions to cations, so they compare only between sites with like neighbours, and to about 0.03 electron. In our tests such counts followed large changes of a gradient, but not always those of about 10%. In a few test crystals an s electron was worth about +3.6 mm/s of shift, and a p electron −0.4."]}, "run_times": {"this_property": ["r²SCAN single point with electric field gradients (10 atoms, 1,690 k-points): 29 s on 16 vCPUs (AMD EPYC).", "r²SCAN single point with electric field gradients (10 atoms, 768 k-points): 53 s on 4 vCPUs (AMD EPYC).", "r²SCAN single point (10 atoms, 384 k-points): 49 s on 4 vCPUs (AMD EPYC).", "Together these used 15 vCPU-minutes."]}}